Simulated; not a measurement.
{"formula": "Sc3MgPt4", "space_group": "P4/mmm", "property": "orbital make-up of the electronic states", "method": {"name": "r²SCAN, with Löwdin's projections of the states", "program": "our DFT code", "known_error": "In our tests on 61 crystals, our DFT code and VASP agreed within 0.05 eV on a centre and 1 point on a share nine times in ten, but another choice of orbitals often changes a share by 10 to 60% of itself, and typically moves a centre by 0.1 eV, or by 0.3 for an early metal's d and 0.7 for a metal's p."}, "notes": ["Our DFT code projects the states on free atoms' orbitals, made orthogonal by Löwdin's method, and our own script averages over energy, so counts and shares are approximate.", "A shell's centre is the mean energy of the middle 80% of its filled states, over all its element's atoms, and its marks are the means around their 10% and 90% points. Its count includes its share of the bonds, so a formally empty shell has one too.", "Energies are from the Fermi level, and states are counted down to −12 eV, or −17 for Sc 3d. A shell may have gaps between its marks, so its centre is a mean and needn't be a level. Weight in a distant band can pull a mark far out, and the centre too.", "Densities of states are of both spins, and are converged to about 5%, except beside narrow peaks and in dips. Those at the Fermi level are averaged over about 0.1 eV, so beside a steep edge they take in its tail.", "The rest of the states lies in shells that aren't named, such as most elements' outer s, or in no orbital, as between the atoms. Most metals' empty p shells aren't projected on, so their neighbours' counts and shares take in part of that weight.", "The d shell of Sc is wide enough to take in part of the neighbours' states, so its weight in the filled states and at the Fermi level can be too high.", "These states are calculated without spin–orbit coupling, which would split Pt 5d."], "values": {"filled_shells": {"Sc 3d": {"electrons_per_atom": 1.8, "centre_eV": -3.14, "lower_mark_eV": -5.3, "upper_mark_eV": -0.4}, "Pt 5d": {"electrons_per_atom": 9.1, "centre_eV": -3.72, "lower_mark_eV": -5.0, "upper_mark_eV": -2.2}}, "states_at_the_fermi_level_per_eV_per_atom": 0.49, "mean_states_per_eV_per_atom_in_ranges_from_the_fermi_level": {"−1.5 to 0 eV": 0.38, "−0.3 to 0 eV": 0.47, "0 to 0.3 eV": 0.51, "0 to 1.5 eV": 0.74}, "shares_at_the_fermi_level_percent": {"Sc 3d": 39, "Pt 5d": 24, "the rest": 37}, "states_at_the_fermi_level_per_eV_per_atom_of_its_element": {"Sc 3d": 0.51, "Pt 5d": 0.23}}, "structure": {"cell": {"a": 4.605, "c": 6.489}, "sites": [["Sc", "1a", 0, 0, 0], ["Sc", "1b", 0, 0, 0.5], ["Sc", "1c", 0.5, 0.5, 0], ["Mg", "1d", 0.5, 0.5, 0.5], ["Pt", "4i", 0, 0.5, 0.2489]], "relaxed_in": "r²SCAN", "starting_structure": "a calculated one from the Alexandria database"}, "ground_state": {"method": "r²SCAN", "program": "our DFT code", "energy_above_hull_meV_per_atom": 11, "magnetic_order": "none"}, "notes_on_the_results": {"notes": ["Within 1.5 eV of the Fermi level the density of states, per eV and atom and averaged over about 0.1 eV, is highest (1.22) at +1.35 eV. Within 1.5 eV of the Fermi level it is lowest (0.25) at −0.90 eV."]}, "run_times": {"this_property": ["Our DFT code, r²SCAN single point with density of states (8 atoms, 384 k-points, 1,960-point k-mesh for the density of states): 44 s on 4 vCPUs (AMD EPYC)."]}}